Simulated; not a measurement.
{"material": "amorphous Sn₆₀Hf₂₄Ga₁₆ oxide", "family": "amorphous oxide semiconductors", "design": {"base": "Sn", "second": "Hf", "second_percent": 24, "third": "Ga", "third_percent": 16, "fourth": null, "fourth_percent": 0}, "nominal_atomic_percent": {"Ga": 5.48, "Hf": 8.22, "O": 65.75, "Sn": 20.55}, "method": "One cell of this glass, which learned potentials quenched from the melt and DFT then relaxed. One cell's values scatter about the glass's. Springs kept the hot anions from pairing. So fast a quench leaves more disorder than a real glass has, and the composition may really crystallise or unmix. VASP then calculated the cells in r²SCAN+rVV10 at one k-point, without spin. A cell counts as relaxed if no force is over 0.15 eV/Å. A learned potential proposes how the ions follow a strain or a field, and directions in which it slides are pinned. That can leave one cell's modulus a fifth too high. The moduli are Voigt's averages, an upper bound. Neighbours are counted within 1.32 times the cation's usual distance to its three nearest anions, and their means are over the cations. The mean bond length averages each kind of bond's median. The formation energy is from the elements' crystals and molecules, whose runs had their own cutoff and k-meshes, with no correction. The electrons' responses are plain r²SCAN's. ε∞ is from our DFT code, by perturbation theory on a 3×3×3 mesh, with the cells as VASP had relaxed them. The ions' part of κ is VASP's, with Born charges from a finite field at one k-point. The spectrum is VASP's, of independent electrons on a 3×3×3 mesh, with the empty bands raised by HSE06's shift. Tauc's line is fitted where α is 30,000 to 200,000 per cm, and no gap is given where it ends well below the cells' lowest transitions. The index is at 633 nm, from our DFT code's ε∞, with that spectrum's dispersion.", "check_against_measurements": {"summary": "Against measurements on dense films and bulk glasses of oxides and oxynitrides, this method's mean error, and its root-mean-square error in a change, were: density 1% low and 5% (45 cases); Young's modulus 18% low and 21% (29 cases); index 1% high and 3% (34 cases); dielectric constant κ 3% low and 37% (76 cases); Tauc gap 13% low and 23% (31 cases, and 1 with no value). Over amorphous materials of all sorts, they were 1% high and 2% for 50 bond lengths, and 1% high and 13% for 53 coordination numbers. No formation energy or thermal conductivity was compared. Those cases had ε∞ from VASP's finite field at one k-point, so the index and κ with our DFT code's ε∞ haven't been compared with measurements.", "properties": {"density": {"bar": "met", "least_change_taken_as_resolved": "12%"}, "Young's modulus": {"bar": "missed, with an error in a change of 21% (23% among films), against a bar of 11% and 64% for predicting no change", "least_change_taken_as_resolved": "26%"}, "refractive index": {"bar": "missed, with an error in a change of 4.1% among films, against a bar of 3.5% and 19% for predicting no change", "least_change_taken_as_resolved": "7%"}, "dielectric constant κ": {"bar": "missed, with an error in a change of 37% (45% among films), against a bar of 15% and 90% for predicting no change", "least_change_taken_as_resolved": "57%"}, "mean bond length": {"bar": "missed, with an error in a change of 2.7% among films, against a bar of 2% and 22% for predicting no change", "least_change_taken_as_resolved": "4%"}, "mean coordination number": {"bar": "missed, with an error in a change of 13% (15% among films), against a bar of 10% and 69% for predicting no change", "least_change_taken_as_resolved": "17%"}}}, "atoms_in_the_cell": {"Ga": 4, "Hf": 9, "O": 64, "Sn": 20}, "density_g_per_cm3": 7.304, "youngs_modulus_gpa": 154.312, "mean_coordination": 6.121, "mean_bond_length_angstrom": 2.073, "formation_energy_ev_per_atom": -2.309, "static_dielectric_constant": 15.389, "refractive_index": 2.095, "bulk_modulus_gpa": 139.29, "shear_modulus_gpa": 58.658, "electronic_dielectric_constant": 4.235, "hse06_gap_between_levels_at_gamma_ev": 3.151, "failures": [], "structure_from_the_learned_potential": {"cubic_cell_side_angstrom": 10.65, "positions_angstrom": {"Ga": [[9.928, 0.966, 2.881], [0.543, 8.577, 7.109], [2.977, 7.466, 9.006], [2.204, 1.358, 10.603]], "Hf": [[1.116, 6.749, 4.194], [9.879, 3.58, 0.165], [2.894, 6.441, 1.412], [4.507, 2.565, 7.486], [1.792, 3.93, 8.768], [6.098, 7.314, 10.572], [3.38, 5.582, 6.418], [10.199, 6.58, 10.197], [6.067, 4.578, 5.023]], "O": [[10.387, 10.24, 7.097], [8.209, 7.175, 10.104], [5.997, 9.031, 4.16], [5.863, 0.501, 2.779], [9.695, 3.363, 5.018], [6.316, 2.994, 8.82], [9.965, 5.989, 3.794], [2.807, 7.236, 5.22], [1.853, 5.28, 2.824], [4.099, 4.517, 4.486], [9.569, 2.672, 2.111], [1.61, 2.372, 4.143], [4.296, 7.108, 2.539], [5.393, 6.595, 5.354], [3.858, 4.52, 1.368], [3.712, 3.73, 9.189], [6.749, 3.529, 1.12], [8.528, 1.541, 7.466], [4.084, 6.847, 10.463], [2.083, 5.841, 8.137], [7.3, 0.33, 5.154], [0.402, 2.699, 7.588], [5.615, 9.134, 0.919], [9.105, 4.76, 9.32], [3.748, 1.027, 6.247], [7.443, 6.551, 7.535], [1.582, 7.553, 10.474], [1.703, 7.851, 2.522], [8.624, 8.738, 3.55], [2.76, 1.241, 8.683], [7.627, 4.085, 6.382], [6.306, 8.499, 8.908], [7.456, 5.505, 3.69], [8.967, 2.023, 9.945], [6.599, 0.832, 0.203], [4.068, 1.923, 3.465], [0.791, 4.97, 10.39], [2.212, 8.713, 7.671], [6.15, 5.347, 9.91], [8.64, 10.231, 9.221], [8.386, 0.297, 2.08], [0.015, 8.236, 5.374], [5.369, 0.68, 8.447], [7.078, 7.507, 1.754], [3.802, 9.324, 9.425], [5.125, 4.525, 6.933], [1.362, 5.187, 5.516], [0.677, 10.482, 2.582], [7.379, 2.908, 3.773], [10.229, 7.647, 8.43], [4.796, 9.313, 6.31], [10.037, 7.898, 1.149], [4.266, 6.944, 7.713], [9.741, 0.822, 4.703], [1.975, 2.228, 1.699], [2.725, 3.553, 6.864], [4.163, 1.839, 0.304], [0.814, 2.535, 10.009], [9.26, 5.227, 1.417], [7.812, 8.822, 6.628], [0.731, 10.625, 10.198], [2.85, 10.363, 1.095], [3.508, 9.997, 4.057], [5.827, 2.343, 5.776]], "Sn": [[2.534, 0.699, 2.947], [1.044, 9.172, 1.011], [4.758, 10.615, 10.599], [0.926, 3.232, 5.747], [7.296, 1.154, 9.023], [8.979, 4.219, 3.351], [8.758, 6.964, 2.547], [6.943, 9.442, 2.473], [5.925, 7.771, 6.952], [4.298, 8.082, 4.229], [2.996, 3.604, 3.014], [10.28, 0.94, 8.667], [8.043, 2.153, 5.645], [7.318, 4.736, 8.305], [5.106, 3.705, 10.637], [8.329, 8.39, 8.516], [7.068, 1.832, 1.96], [3.541, 10.259, 7.67], [5.208, 0.5, 4.817], [9.044, 9.685, 5.32]]}}, "structure_relaxed_by_dft": {"cubic_cell_side_angstrom": 10.63, "positions_angstrom": {"Ga": [[9.936, 0.989, 2.88], [0.536, 8.559, 7.109], [2.985, 7.458, 8.967], [2.192, 1.362, 10.58]], "Hf": [[1.112, 6.745, 4.195], [9.862, 3.576, 0.18], [2.835, 6.395, 1.359], [4.494, 2.562, 7.459], [1.775, 3.94, 8.741], [6.071, 7.293, 10.578], [3.39, 5.579, 6.384], [10.175, 6.566, 10.19], [6.054, 4.549, 4.998]], "O": [[10.391, 10.245, 7.098], [8.186, 7.163, 10.115], [6.003, 8.965, 4.159], [5.849, 0.478, 2.814], [9.684, 3.37, 4.999], [6.304, 2.992, 8.806], [9.939, 5.981, 3.799], [2.826, 7.22, 5.175], [1.831, 5.259, 2.821], [4.083, 4.497, 4.479], [9.588, 2.697, 2.119], [1.606, 2.346, 4.139], [4.304, 7.037, 2.452], [5.379, 6.569, 5.33], [3.804, 4.492, 1.335], [3.696, 3.718, 9.155], [6.718, 3.52, 1.129], [8.505, 1.54, 7.464], [4.065, 6.815, 10.422], [2.083, 5.849, 8.117], [7.305, 0.322, 5.148], [0.386, 2.712, 7.566], [5.606, 9.118, 0.937], [9.11, 4.761, 9.3], [3.704, 1.038, 6.221], [7.445, 6.548, 7.518], [1.565, 7.537, 10.449], [1.717, 7.82, 2.508], [8.624, 8.734, 3.549], [2.709, 1.236, 8.654], [7.617, 4.079, 6.362], [6.275, 8.474, 8.905], [7.429, 5.498, 3.676], [8.938, 2.025, 9.949], [6.572, 0.826, 0.219], [4.069, 1.928, 3.426], [0.814, 4.959, 10.405], [2.229, 8.688, 7.606], [6.142, 5.338, 9.895], [8.617, 10.218, 9.214], [8.378, 0.321, 2.085], [0.021, 8.227, 5.359], [5.343, 0.697, 8.435], [7.057, 7.485, 1.774], [3.773, 9.307, 9.404], [5.13, 4.514, 6.92], [1.359, 5.191, 5.516], [0.688, 10.443, 2.612], [7.36, 2.909, 3.77], [10.201, 7.638, 8.426], [4.843, 9.364, 6.327], [10.014, 7.903, 1.157], [4.28, 6.934, 7.669], [9.741, 0.838, 4.709], [1.929, 2.202, 1.692], [2.718, 3.55, 6.842], [4.146, 1.834, 0.299], [0.795, 2.532, 9.965], [9.25, 5.238, 1.399], [7.817, 8.813, 6.626], [0.716, 10.607, 10.21], [2.862, 10.321, 1.107], [3.516, 9.943, 4.044], [5.812, 2.318, 5.776]], "Sn": [[2.547, 0.684, 2.946], [1.045, 9.158, 1.021], [4.735, 10.584, 10.587], [0.926, 3.23, 5.73], [7.276, 1.152, 9.021], [8.958, 4.227, 3.345], [8.749, 6.961, 2.544], [6.95, 9.425, 2.476], [5.933, 7.773, 6.915], [4.304, 8.015, 4.128], [2.971, 3.583, 2.998], [10.265, 0.959, 8.665], [8.042, 2.152, 5.64], [7.311, 4.736, 8.286], [5.085, 3.703, 10.605], [8.297, 8.375, 8.526], [7.023, 1.821, 1.976], [3.522, 10.252, 7.654], [5.204, 0.444, 4.852], [9.041, 9.68, 5.318]]}}, "run_times": ["r²SCAN response to a field in our DFT code, 4 runs (97 to 102 atoms): 30 to 41 s each on one H100."]}